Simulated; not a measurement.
{"formula": "Ti2RhIrSb2", "space_group": "Pm", "property": "Mössbauer parameters", "of": {"nucleus": "121Sb"}, "method": {"name": "r²SCAN", "program": "dft", "known_error": "In our tests its isomer shifts missed 16 measured ones by 0.5 mm/s on average, and its quadrupole couplings missed 83 measured ones of various elements, three of them Sb's, by 10% in the median."}, "notes": ["The parameters are for atoms at rest. Velocities are for the γ ray of 37.13 keV. The coupling is eQVzz, for the ground level's tabulated quadrupole moment Q of −543 mb (Stone, IAEA, INDC(NDS)-0833, 2021). A site's number counts its element's sites in the structure's order.", "The isomer shift is against InSb, from the density at the nucleus by a straight line that is fitted to the measured shifts of 16 sites. In our tests that line put InSb itself at +0.47 mm/s, and not at zero. How well it ranks similar crystals hasn't been tested.", "Spin–orbit coupling is left out, which can move the gradients at and beside Ir and Sb. In our tests it moved some heavy elements' by next to nothing, and Bi's in Bi₂Se₃ by over half.", "Where the asymmetry is near 1, the signs and Vzz's axis say little."], "caution": "Some of these results are doubtful; see the notes after them.", "values": {"sites": {"Sb1": {"isomer_shift_mm_per_s": 2.75, "quadrupole_coupling_mm_per_s": -1.39, "Vzz_1e21_V_per_m2": 3.18, "asymmetry": 0.96, "Vzz_axis": "along b"}, "Sb2": {"isomer_shift_mm_per_s": 2.68, "quadrupole_coupling_mm_per_s": -1.14, "Vzz_1e21_V_per_m2": 2.6, "asymmetry": 0.1, "Vzz_axis": "towards a neighbouring Ir"}, "Sb3": {"isomer_shift_mm_per_s": 2.83, "quadrupole_coupling_mm_per_s": 1.2, "Vzz_1e21_V_per_m2": -2.74, "asymmetry": 0.07, "Vzz_axis": "towards a neighbouring Rh"}, "Sb4": {"isomer_shift_mm_per_s": 2.75, "quadrupole_coupling_mm_per_s": 1.41, "Vzz_1e21_V_per_m2": -3.22, "asymmetry": 0.91, "Vzz_axis": "at 34° to its shortest bond (to Rh)"}, "Sb5": {"isomer_shift_mm_per_s": 2.92, "quadrupole_coupling_mm_per_s": -0.18, "Vzz_1e21_V_per_m2": 0.41, "asymmetry": 0.32, "Vzz_axis": "at 47° to its shortest bond (to Ir)"}, "Sb6": {"isomer_shift_mm_per_s": 2.75, "quadrupole_coupling_mm_per_s": 1.42, "Vzz_1e21_V_per_m2": 3.24, "asymmetry": 0.99}, "Sb7": {"isomer_shift_mm_per_s": 2.69, "quadrupole_coupling_mm_per_s": -1.37, "Vzz_1e21_V_per_m2": 3.13, "asymmetry": 0.15, "Vzz_axis": "towards a neighbouring Ir"}, "Sb8": {"isomer_shift_mm_per_s": 2.68, "quadrupole_coupling_mm_per_s": -1.21, "Vzz_1e21_V_per_m2": 2.75, "asymmetry": 0.1, "Vzz_axis": "towards a neighbouring Ir"}}, "mean_isomer_shift_mm_per_s": 2.76}, "structure": {"cell": {"a": 7.498, "b": 4.329, "c": 14.353, "beta": 100.02}, "sites": [["Ti", "1a", 0, 0, 0], ["Ti", "1a", 0.2494, 0, 0.7491], ["Ti", "1a", 0.4991, 0, 0.4988], ["Ti", "1a", 0.7495, 0, 0.2492], ["Ti", "1b", 0.001, 0.5, 0.4997], ["Ti", "1b", 0.2507, 0.5, 0.2496], ["Ti", "1b", 0.5008, 0.5, 0.0001], ["Ti", "1b", 0.7509, 0.5, 0.7496], ["Rh", "1a", 0.0626, 0, 0.1875], ["Rh", "1a", 0.5629, 0, 0.6869], ["Rh", "1a", 0.8127, 0, 0.4366], ["Rh", "1b", 0.5631, 0.5, 0.1875], ["Ir", "1a", 0.3126, 0, 0.9371], ["Ir", "1b", 0.0624, 0.5, 0.6869], ["Ir", "1b", 0.3123, 0.5, 0.4367], ["Ir", "1b", 0.8128, 0.5, 0.937], ["Sb", "1a", 0.1226, 0, 0.3737], ["Sb", "1a", 0.3754, 0, 0.1258], ["Sb", "1a", 0.6246, 0, 0.8735], ["Sb", "1a", 0.8725, 0, 0.6232], ["Sb", "1b", 0.1256, 0.5, 0.8747], ["Sb", "1b", 0.3777, 0.5, 0.6251], ["Sb", "1b", 0.6274, 0.5, 0.3744], ["Sb", "1b", 0.8758, 0.5, 0.1258]], "relaxed_in": "r²SCAN", "starting_structure": "a calculated one from the Open Quantum Materials Database"}, "ground_state": {"method": "r²SCAN", "program": "dft", "energy_above_hull_meV_per_atom": 0, "magnetic_order": "none"}, "notes_on_the_results": {"notes": ["At Sb6 the asymmetry is so near 1 that the quadrupole coupling and Vzz have no sign.", "By Löwdin's projections, Sb1's valence shell holds 1.55 s and 3.70 p electrons, of which the p orbital along the axis of Vzz holds 1.22 electrons, and the two across it 1.24 each on average; Sb4's valence shell holds 1.55 s and 3.71 p electrons, of which the p orbital along the axis of Vzz holds 1.25 electrons, and the two across it 1.23 each on average; Sb6's valence shell holds 1.55 s and 3.71 p electrons, of which the p orbital along the axis of Vzz holds 1.25 electrons, and the two across it 1.23 each on average. These counts move charge from anions to cations, so they compare only between sites with like neighbours, and to about 0.03 electron. In our tests an imbalance of under 0.2 electron followed the gradient poorly. In a few test crystals an s electron was worth about −19 mm/s of shift, and a p electron +1.", "The remaining notes are on the crystal's structure and ground state.", "Without spin–orbit coupling, a narrow gap in r²SCAN of a compound of Sb, Te, Hg or Tl can be too wide as well as too narrow."]}, "run_times": {"this_property": ["r²SCAN single point with electric field gradients (24 atoms, 100 k-points): 53 s on 16 vCPUs (AMD EPYC).", "r²SCAN single point (24 atoms, 100 k-points): 66 s on 16 vCPUs (AMD EPYC).", "Together these used 32 vCPU-minutes."]}}